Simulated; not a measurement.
{"formula": "Cs3AlO3", "space_group": "P2_1/c", "property": "effective masses", "method": {"name": "r²SCAN without spin–orbit coupling or phonons, as the bare bands' conductivity masses, averaged over each edge's carriers at 300 K", "program": "Our DFT code and BoltzTraP2 26.3.1", "known_error": "We have no test on bands as narrow as its holes', whose masses depend strongly on the functional, and whose real carriers often hop as small polarons, while in our tests the electrons' masses of 12 semiconductors were 8% off HSE06's."}, "notes": ["A carrier's mass is the harmonic mean over directions.", "The distance to the next band is the least at one k-point, among the states within 0.1 eV of the edge.", "Values are capped at 50 mₑ. A heavier mass is only rough, and the interpolation's noise can make it far too light.", "The remaining notes are on the crystal's structure and ground state.", "The gap in r²SCAN is typically 20 to 30% too narrow, by our tests."], "caution": "Some of these results are doubtful; see the notes after them.", "values": {"electron_mass_mₑ": 0.51, "electron_masses_by_direction_mₑ": {"along b": 0.46, "at 6° from [101]": 0.5, "along [10−1]": 0.57}, "electron_density_of_states_mass_mₑ": 0.49, "effective_density_of_conduction_states_at_300_K_per_cm3": 8.7e+18, "conduction_bottom_at": "Γ", "distance_to_the_next_conduction_band_eV": 0.6, "hole_mass_mₑ": 13, "hole_masses_by_direction_mₑ": {"at 4° from c": 5.3, "at 4° from the normal to the bc plane": 35, "along b": "over 50"}, "hole_density_of_states_mass_mₑ": 16, "effective_density_of_valence_states_at_300_K_per_cm3": 1.6e+21, "valence_top_at": "Γ", "distance_to_the_next_valence_band_eV": 0.0}, "structure": {"cell": {"a": 7.922, "b": 12.763, "c": 7.209, "beta": 114.61}, "sites": [["Cs", "4e", 0.019, 0.1509, 0.4369], ["Cs", "4e", 0.2258, 0.0625, 0.0144], ["Cs", "4e", 0.4266, 0.6959, 0.6317], ["Al", "4e", 0.3592, 0.5446, 0.0138], ["O", "4e", 0.1731, 0.5994, 0.8032], ["O", "4e", 0.3346, 0.5614, 0.2421], ["O", "4e", 0.4142, 0.0892, 0.4678]], "relaxed_in": "r²SCAN", "starting_structure": "a calculated one from the Materials Project"}, "ground_state": {"method": "r²SCAN", "program": "our DFT code", "energy_above_hull_meV_per_atom": 0, "magnetic_order": "none"}, "notes_on_the_results": {"notes": ["Holes, whose edge lies at Γ: 5.28 mₑ at 4° from c, 35.4 at 4° from the normal to the bc plane and 140 along b, with a harmonic mean of 13.3. Their density-of-states mass, with all bands and valleys, is 16.0 mₑ. Two bands meet at the edge.", "A check of the slopes at some points suggests that the interpolation makes the holes about 10% too heavy.", "The remaining notes are on the crystal's structure and ground state.", "An estimate puts this formula's other structure higher. It rests on a stored DFT result in ABINIT's r²SCAN, shifted by a fit to the scale of our DFT code's r²SCAN. Only the shift depends on a structure that a learned potential relaxed."]}, "run_times": {"this_property": ["Our DFT code, r²SCAN single point with band energies, 6 runs (28 atoms, 20 k-points): from 8 s (bands at 5 k-points) to 61 s (bands at 320 k-points) on 16 vCPUs (AMD EPYC), summing to 3.8 min.", "Our DFT code, r²SCAN single point with band energies (28 atoms, 20 k-points, bands at 1 k-point): 26 s on 4 vCPUs (AMD EPYC).", "BoltzTraP2, band interpolation and Boltzmann transport (28 atoms, 14 bands, 415 irreducible k-points): 21 s on 4 vCPUs (AMD EPYC).", "Together these used 64 vCPU-minutes."]}}